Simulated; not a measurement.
{"stack_from_the_bottom_up": "N-terminated TiN(111) | RuAl(110)", "subject": "The electrical resistance and the adhesion of a clean, sharp join of two conductors, as at the floor of a via in a chip's wiring.", "series": ["Sharp joins of RuAl and TiN (what changes is their faces or their orientation, and with those the strains of the match)", "Sharp joins with N-terminated TiN(111) (what changes is the other conductor, and with it the match of the lattices)", "Sharp joins with RuAl(110) (what changes is the other conductor, and with it the match of the lattices)"], "method": {"structure": "Plane-wave PAW r²SCAN in our DFT code, at 0 K, with a smooth cutoff centred on 510 eV and no spin–orbit coupling. The slab has 150 atoms and 77 Å², with vacuum beyond it and a dipole correction. Its crystals share one plane lattice, at which each bulk was relaxed along the normal. Each lead's outer planes keep that bulk's spacing, and the upper ones move as one block. The rest was relaxed with 10 k-points in the plane and 0.2 eV of Gaussian smearing, without spin.", "search": "The learned potentials PET-MAD-XS and PET-MAD proposed forms, in 360 relaxations and short anneals. Those varied each crystal's translation and twin, and the number of each lead's atoms at its face (by whole formula units), which come from or go to its bulk. 2 of 2 independent searches ended within 0.01 J/m² of PET-MAD's lowest. r²SCAN relaxed 5 forms, and the lowest that kept both leads' crystals whole is given. The faces, their terminations and orientation, and the repeat were chosen, and not searched. The interfaces were kept sharp, so mixing and reaction weren't tried.", "resistance": "Landauer transmission at zero bias between two semi-infinite perfect crystals, from plane-wave PAW DFT in our DFT code, in r²SCAN, PBEsol and LAK (the meta-GGA of Lebeda, Aschebrock and Kümmel), all on one structure. The junction's potential comes from a slab of 290 atoms, with about 15 Å or more of each crystal, k-points that span 38 Å or more, a Gaussian smearing of 0.1 eV and no search for lower electronic states. Each crystal's potential comes from a bulk run of its own. The plane waves fade out smoothly around 510 eV in r²SCAN, 480 eV in PBEsol and 570 eV in LAK. The conductance per area, G, is averaged over the electrons' energies at 300 K, with the atoms at rest, and is summed over 74 inequivalent k-points in r²SCAN, on a fixed mesh of 18×8. With G₁ and G₂ the perfect crystals' ballistic conductances, the specific resistance is 1/G − (1/G₁ + 1/G₂)/2, a formula that takes the arriving electrons' directions to be randomised. 1 fΩ m² is 10⁻¹⁵ Ω m².", "adhesion": "The work of adhesion parts two materials. A bare lead is left with a perfect, pure face, for which any atoms come from or go to its bulk. Each half keeps the stack's plane lattice, and was shaken and relaxed by r²SCAN, with no search for reconstructions. The energies are single points with 22 k-points and 0.15 eV of smearing, extrapolated to none, each with a search for lower electronic states, which tries other magnetic orders in r²SCAN only. PBEsol and RPBE use r²SCAN's structures, scaled evenly to their own mean volume of the two leads."}, "checks_and_errors": {"resistance": "This method missed its lab check. On sharp joins of 27 pairs of elemental metals, the main method differed from the resistances measured in cold, mostly sputtered multilayers by a factor of 1.8 on average, with 16 too high, and several off by over threefold. A magnet counted by a quarter of the sum of its two spins' resistances. Without the 4 pairs that mix most in those samples the mean factor was 1.6. Where two pairs' measurements differ by over 75%, it ordered them rightly 83% of the time. Through a layer of h-BN it was many orders of magnitude under the one measurement, whose transferred sheet may not have been in clean contact. We found no usable measurement for a conducting liner, a residue or a compound's join. As a second code, SIESTA with TBtrans repeated 88 of our smaller junctions in PBEsol, on the same structures and by the same formula. Of those, 53 had a liner or residue, and 81 were drawn at random. It gave no result on 2 more. It hadn't finished 2 more. Our DFT code's whole resistance differed from SIESTA's by a median 1.9%, and by at most 17%.", "adhesion": "Works of adhesion missed our lab check, on 12 similar pairs, nearly all with Cu. Clean cells at 0 K differed from the measurements, most of which were made hot, by 99% of their size on average (10 too high).", "our_tests_of_these_stacks": "In 12 stacks, longer leads with refined k-points moved the resistance by under 4%, but by 9% through graphene. In eight, denser k-points moved the work by under 1%. Relaxing 4 Å more of each lead moved the work by up to 3%, and the resistance by up to 4% in six joins and by 5, 9 and 21% through three crystalline films. In 12 joins drawn at random, a search of twice the effort from another seed found a form over 0.01 J/m² lower once, by 0.02 J/m². Another orientation can change both values far more. ", "limits": "A real join is often rough, mixed or contaminated. A small repeat has no widely spaced misfit dislocations, and fixes the crystals' orientation and strain."}, "layers_in_r²SCAN": {"lower TiN": {"crystal": "rock salt", "surface_cells": 10, "principal_strains_in_the_plane_percent": [-0.2, -1.2], "strain_along_the_normal_percent": 0.4}, "upper RuAl": {"crystal": "CsCl type", "surface_cells": 6, "principal_strains_in_the_plane_percent": [1.2, 0.2], "strain_along_the_normal_percent": -0.5, "least_angle_between_its_closest_rows_of_metal_atoms_and_those_of_the_crystal_below_deg": 19}, "atoms_added_to_the_lower_and_the_upper_lead's_perfect_face": [0, 0]}, "resistance": {"by_method": {"r²SCAN": {"specific_resistance_fOhm_m2": 1.5, "conductance_per_fOhm_m2": 0.4445, "perfect_crystal's_ballistic_conductance_per_fOhm_m2": {"lower TiN": 1.32, "upper RuAl": 1.36}, "percent_of_channels_reflected": {"lower TiN": 66.2, "upper RuAl": 67.4}, "percent_that_must_reflect_for_want_of_a_channel_at_the_same_wavevector_of_this_cell": {"lower TiN": 7.0, "upper RuAl": 10.0}, "change_in_the_resistance_on_every_other_k_point_percent": 0.4}, "PBEsol": {"specific_resistance_fOhm_m2": 1.37, "conductance_per_fOhm_m2": 0.4721, "perfect_crystal's_ballistic_conductance_per_fOhm_m2": {"lower TiN": 1.32, "upper RuAl": 1.36}, "percent_of_channels_reflected": {"lower TiN": 64.1, "upper RuAl": 65.4}, "percent_that_must_reflect_for_want_of_a_channel_at_the_same_wavevector_of_this_cell": {"lower TiN": 7.0, "upper RuAl": 11.0}, "change_in_the_resistance_on_every_other_k_point_percent": 0.7}, "LAK": {"specific_resistance_fOhm_m2": 1.63, "conductance_per_fOhm_m2": 0.4213, "perfect_crystal's_ballistic_conductance_per_fOhm_m2": {"lower TiN": 1.32, "upper RuAl": 1.36}, "percent_of_channels_reflected": {"lower TiN": 68.0, "upper RuAl": 69.0}, "percent_that_must_reflect_for_want_of_a_channel_at_the_same_wavevector_of_this_cell": {"lower TiN": 7.0, "upper RuAl": 10.0}, "change_in_the_resistance_on_every_other_k_point_percent": 0.1}}, "range_across_methods_as_percent_of_their_mean": 17.0, "what_it_adds_to_a_via_of_10_by_10_nm_in_r²SCAN_ohm": 15.0, "specific_resistance_if_the_join_scattered_every_electron_at_random_from_r²SCAN's_leads_fOhm_m2": 0.747}, "adhesion": {"lower TiN | upper RuAl": {"work_of_adhesion_J_m2": {"r²SCAN": 2.76, "PBEsol": 3.33, "RPBE": 2.0}, "work_functions_of_the_parted_faces_in_r²SCAN_eV": {"lower half": 6.98, "upper half": 4.77}}}, "other_low_forms": [{"r²SCAN_energy_over_the_given_form_J_m2": 0.003, "r²SCAN_specific_resistance_fOhm_m2": 1.34}], "with_copper_for_comparison": {"N-terminated TiN(111) | Cu(111)": {"specific_resistance_fOhm_m2": {"r²SCAN": 1.73, "PBEsol": 1.53, "LAK": 1.83}, "work_of_adhesion_J_m2": {"r²SCAN": 1.87, "PBEsol": 2.2, "RPBE": 0.97}}, "Cu(111) | RuAl(110)": {"specific_resistance_fOhm_m2": {"r²SCAN": 1.05, "PBEsol": 1.0, "LDA": 0.997}, "work_of_adhesion_J_m2": {"r²SCAN": 3.15, "PBEsol": 3.33, "RPBE": 2.43}, "notes": ["r²SCAN's resistance is with spin, and with moments of up to 0.3 μB at or near the join. Without spin the same structure has 1.02 fΩ m² (4% less). PBEsol and LDA lost those moments, which may be an artefact of r²SCAN, so the value without spin is the one to compare across methods."]}}, "bonds_and_charges_in_r²SCAN": {"lower TiN | upper RuAl": {"spacing_of_the_two_first_layers_A": 1.66, "their_ranges_of_heights_A": [0.27, 0.4], "pairs_of_the_two_materials": {"N-Al": {"shortest_A": 1.9, "within_2.3_A": {"per_nm2": 10.5, "mean_A": 2.05}}, "N-Ru": {"shortest_A": 1.92, "within_2.59_A": {"per_nm2": 14.4, "mean_A": 2.15}}, "Ti-Al": {"shortest_A": 2.89, "within_3.19_A": {"per_nm2": 7.8, "mean_A": 2.99}}, "Ti-Ru": {"shortest_A": 2.64, "within_3.48_A": {"per_nm2": 14.4, "mean_A": 2.99}}}, "atoms_at_the_interface": {"lower TiN": {"N": {"atoms": 10, "mean_bader_charge_e": -1.66, "mean_hirshfeld_moment_muB": 0.0}}, "upper RuAl": {"Ru": {"atoms": 6, "mean_bader_charge_e": -1.04, "mean_hirshfeld_moment_muB": 0.02}, "Al": {"atoms": 6, "mean_bader_charge_e": 2.22, "mean_hirshfeld_moment_muB": 0.0}}}}, "the leads' deeper relaxed planes": {"lower TiN": {"Ti": {"atoms": 20, "mean_bader_charge_e": 1.89, "mean_hirshfeld_moment_muB": 0.0}, "N": {"atoms": 20, "mean_bader_charge_e": -1.81, "mean_hirshfeld_moment_muB": 0.0}}, "upper RuAl": {"Ru": {"atoms": 12, "mean_bader_charge_e": -2.21, "mean_hirshfeld_moment_muB": 0.01}, "Al": {"atoms": 12, "mean_bader_charge_e": 2.11, "mean_hirshfeld_moment_muB": 0.0}}}, "net_bader_charge_e_per_nm2": {"lower TiN": -7.8, "upper RuAl": 7.8}}, "notes": ["r²SCAN found moments of up to 0.4 μB in the stack and 0.4 μB in the upper half, counting the slab's far faces. The other methods' single points lost them, so those moments may be an artefact of r²SCAN."], "structure": {"about": "The relaxed slab. Its first 40 atoms and its next 24 are perfect crystal, which the lower and the upper lead continue.", "cell_A": [[5.175, 0.0, 0.0], [0.0, 14.7884, 0.0], [0.0, 0.0, 33.0]], "atoms_A": [["Ti", 2.577, 4.437, 10.181], ["Ti", 5.164, 5.915, 10.181], ["Ti", 2.577, 7.394, 10.181], ["Ti", 5.164, 8.873, 10.181], ["Ti", 2.577, 10.352, 10.181], ["Ti", 5.164, 11.831, 10.181], ["Ti", 2.577, 13.31, 10.181], ["Ti", 5.164, 0.0, 10.181], ["Ti", 2.577, 1.479, 10.181], ["Ti", 5.164, 2.958, 10.181], ["N", 4.3, 4.437, 8.954], ["N", 1.712, 5.915, 8.954], ["N", 4.3, 7.394, 8.954], ["N", 1.712, 8.873, 8.954], ["N", 4.3, 10.352, 8.954], ["N", 1.712, 11.831, 8.954], ["N", 4.3, 13.31, 8.954], ["N", 1.712, 0.0, 8.954], ["N", 4.3, 1.479, 8.954], ["N", 1.712, 2.958, 8.954], ["Ti", 3.435, 5.915, 7.727], ["Ti", 0.848, 7.394, 7.727], ["Ti", 3.435, 8.873, 7.727], ["Ti", 0.848, 10.352, 7.727], ["Ti", 3.435, 11.831, 7.727], ["Ti", 0.848, 13.31, 7.727], ["Ti", 3.435, 0.0, 7.727], ["Ti", 0.848, 1.479, 7.727], ["Ti", 3.435, 2.958, 7.727], ["Ti", 0.848, 4.437, 7.727], ["N", 5.159, 5.915, 6.5], ["N", 2.571, 7.394, 6.5], ["N", 5.159, 8.873, 6.5], ["N", 2.571, 10.352, 6.5], ["N", 5.159, 11.831, 6.5], ["N", 2.571, 13.31, 6.5], ["N", 5.159, 0.0, 6.5], ["N", 2.571, 1.479, 6.5], ["N", 5.159, 2.958, 6.5], ["N", 2.571, 4.437, 6.5], ["Ru", 0.231, 12.204, 24.14], ["Ru", 3.681, 9.739, 24.14], ["Ru", 1.956, 7.274, 24.14], ["Ru", 0.231, 4.809, 24.14], ["Ru", 3.681, 2.345, 24.14], ["Ru", 1.956, 14.668, 24.14], ["Al", 1.093, 9.739, 24.14], ["Al", 4.543, 7.274, 24.14], ["Al", 2.818, 4.809, 24.14], ["Al", 1.093, 2.345, 24.14], ["Al", 4.543, 14.668, 24.14], ["Al", 2.818, 12.204, 24.14], ["Ru", 1.956, 10.971, 26.239], ["Ru", 0.231, 8.506, 26.239], ["Ru", 3.681, 6.042, 26.239], ["Ru", 1.956, 3.577, 26.239], ["Ru", 0.231, 1.112, 26.239], ["Ru", 3.681, 13.436, 26.239], ["Al", 2.818, 8.506, 26.239], ["Al", 1.093, 6.042, 26.239], ["Al", 4.543, 3.577, 26.239], ["Al", 2.818, 1.112, 26.239], ["Al", 1.093, 13.436, 26.239], ["Al", 4.543, 10.971, 26.239], ["N", 1.637, 0.007, 16.354], ["N", 4.203, 1.487, 16.239], ["N", 1.684, 2.94, 16.086], ["N", 4.321, 4.45, 16.231], ["N", 1.777, 5.929, 16.242], ["N", 4.316, 7.357, 16.235], ["N", 1.871, 8.812, 16.248], ["N", 4.351, 10.299, 16.216], ["N", 1.62, 11.954, 16.151], ["N", 4.37, 13.334, 16.081], ["Ti", 0.794, 1.484, 15.159], ["Ti", 3.418, 2.956, 15.132], ["Ti", 0.85, 4.435, 15.129], ["Ti", 3.457, 5.909, 15.079], ["Ti", 0.861, 7.39, 15.177], ["Ti", 3.479, 8.84, 15.07], ["Ti", 0.901, 10.349, 15.274], ["Ti", 3.437, 11.841, 15.283], ["Ti", 0.825, 13.302, 14.962], ["Ti", 3.396, -0.005, 15.156], ["N", 2.556, 1.473, 13.851], ["N", 5.15, 2.962, 13.846], ["N", 2.586, 4.45, 13.847], ["N", 0.01, 5.923, 13.847], ["N", 2.593, 7.388, 13.84], ["N", 0.022, 8.874, 13.891], ["N", 2.589, 10.356, 13.877], ["N", 5.159, 11.81, 13.84], ["N", 2.592, 13.299, 13.853], ["N", 5.138, 0.02, 13.828], ["Ti", 1.718, 2.966, 12.621], ["Ti", 4.304, 4.433, 12.621], ["Ti", 1.724, 5.929, 12.628], ["Ti", 4.326, 7.39, 12.604], ["Ti", 1.701, 8.86, 12.64], ["Ti", 4.331, 10.366, 12.651], ["Ti", 1.748, 11.819, 12.625], ["Ti", 4.26, 13.318, 12.611], ["Ti", 1.71, 0.016, 12.611], ["Ti", 4.309, 1.479, 12.632], ["N", 3.44, 2.961, 11.398], ["N", 0.854, 4.437, 11.4], ["N", 3.44, 5.913, 11.396], ["N", 0.858, 7.396, 11.394], ["N", 3.447, 8.878, 11.409], ["N", 0.858, 10.349, 11.404], ["N", 3.445, 11.822, 11.398], ["N", 0.852, 13.306, 11.404], ["N", 3.434, 0.006, 11.397], ["N", 0.846, 1.487, 11.396], ["Ru", 0.308, 1.074, 17.854], ["Ru", 3.793, 13.432, 17.954], ["Ru", 1.935, 11.037, 17.888], ["Ru", 0.232, 8.723, 17.603], ["Ru", 3.518, 5.859, 17.716], ["Ru", 1.961, 3.518, 17.896], ["Al", 1.198, 13.451, 17.82], ["Al", 4.503, 11.027, 18.007], ["Al", 2.82, 8.441, 17.919], ["Al", 0.948, 6.106, 17.946], ["Al", 4.587, 3.523, 17.928], ["Al", 2.882, 1.086, 17.838], ["Ru", 2.01, 14.651, 19.927], ["Ru", 0.252, 12.237, 19.962], ["Ru", 3.66, 9.707, 19.913], ["Ru", 1.912, 7.282, 19.878], ["Ru", 0.215, 4.816, 19.906], ["Ru", 3.679, 2.346, 19.916], ["Al", 2.825, 12.178, 20.027], ["Al", 1.064, 9.732, 19.964], ["Al", 4.501, 7.27, 19.893], ["Al", 2.812, 4.836, 20.02], ["Al", 1.087, 2.314, 19.968], ["Al", 4.599, 14.707, 20.006], ["Ru", 3.705, 13.435, 22.07], ["Ru", 1.952, 10.957, 22.064], ["Ru", 0.215, 8.497, 22.033], ["Ru", 3.674, 6.06, 22.042], ["Ru", 1.942, 3.573, 22.054], ["Ru", 0.246, 1.118, 22.07], ["Al", 4.544, 10.967, 22.042], ["Al", 2.798, 8.502, 22.042], ["Al", 1.086, 6.04, 22.04], ["Al", 4.531, 3.582, 22.041], ["Al", 2.834, 1.113, 22.047], ["Al", 1.116, 13.437, 22.06]]}, "run_times": ["r²SCAN relaxation of a bulk crystal, in our DFT code (2 atoms): 5 s on 8 vCPUs (AMD EPYC).", "r²SCAN relaxation of a bulk crystal, in our DFT code (2 atoms): 8 s on 16 vCPUs (AMD EPYC).", "r²SCAN relaxation of the bulk crystals on their common plane lattice, in our DFT code (2 atoms): 123 s on 16 vCPUs (Intel Xeon).", "search for the stack's forms with the learned potentials PET-MAD-XS and PET-MAD, 2 runs (150 atoms): 879 to 1,193 s each on 16 vCPUs (AMD EPYC).", "r²SCAN relaxation of the stack, in our DFT code, 5 runs (148 to 150 atoms): 478 to 804 s each on 32 vCPUs (AMD EPYC, AMD EPYC 9755, Intel Xeon).", "r²SCAN single point of a strained bulk crystal, in our DFT code (2 atoms): 87 s on 16 vCPUs (Intel Xeon).", "r²SCAN single point, in our DFT code, 2 runs (150 atoms): 1,689 to 3,195 s each on 32 vCPUs (AMD EPYC).", "r²SCAN relaxation of one of the parted halves, in our DFT code, 2 runs (60 to 90 atoms): 50 to 279 s each on 16 vCPUs (AMD EPYC, Intel Xeon).", "r²SCAN single point, in our DFT code, 2 runs (60 to 90 atoms): 1,558 to 2,623 s each on 16 vCPUs (Intel Xeon).", "PBEsol relaxation of a bulk crystal, in our DFT code, 2 runs (2 atoms): 9 to 12 s each on 16 vCPUs (AMD EPYC).", "PBEsol single point, in our DFT code, 2 runs (60 to 90 atoms): 145 to 948 s each on 16 vCPUs (AMD EPYC, Intel Xeon).", "RPBE relaxation of a bulk crystal, in our DFT code, 2 runs (2 atoms): 10 to 11 s each on 16 vCPUs (AMD EPYC).", "RPBE single point, in our DFT code, 2 runs (60 to 90 atoms): 270 to 447 s each on 16 vCPUs (AMD EPYC, Intel Xeon).", "PBEsol single point, in our DFT code (150 atoms): 26 s on one H100.", "RPBE single point, in our DFT code (150 atoms): 25 s on one H100.", "r²SCAN transmission in our DFT code, 2 runs (290 atoms): 130 to 138 s each on one H100.", "PBEsol transmission in our DFT code (290 atoms): 116 s on one H100.", "LAK transmission in our DFT code (290 atoms): 145 s on one H100."]}